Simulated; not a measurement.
{"material": "amorphous Si₇₉Ca₂₁ oxynitride with 36% N", "nominal_atomic_percent": {"Ca": 8.34, "N": 21.7, "O": 38.57, "Si": 31.39}, "how_its_cells_were_made": "The learned potential PET-MAD-S 1.6 cooled 6 melts of about 102 atoms (starting temperature 3900 to 4200 K) at 85 to 92 K/ps, with its pressure corrected to DFT's, to 45% of their starting temperature, and then to 300 K in a few ps. VASP, in r²SCAN+rVV10 without spin, then relaxed each glass's atoms and volume at 0 K. Springs kept the hot anions from pairing. So fast a quench leaves more disorder than a real glass has, and the composition may really crystallise or unmix.", "cell": "Number 4 of 6. One cell's values scatter about the glass's.", "atoms_in_the_cell": {"Ca": 9, "N": 22, "O": 38, "Si": 31}, "structure": {"method": "A learned potential's quench, last relaxed in r²SCAN+rVV10 by our DFT code.", "cubic_cell_side_angstrom": 10.911, "positions_angstrom": {"Ca": [[6.72, 1.1, 5.22], [7.23, 5.73, 2.33], [8.4, 9.6, 10.5], [9.87, 8.75, 2.81], [7.05, 1.92, 0.59], [4.08, 1.59, 9.69], [4.42, 0.54, 2.45], [6.08, 4.24, 8.05], [2.1, 10.17, 10.28]], "N": [[1.04, 4.7, 2.42], [3.63, 9.78, 5.37], [4.63, 8.66, 2.78], [7.19, 1.75, 7.39], [6.57, 10.27, 1.28], [1.64, 6.31, 6.17], [9.18, 4.73, 0.27], [9.75, 7.67, 10.29], [3.27, 10.85, 7.94], [6.27, 0.5, 9.71], [1.23, 0.56, 5.95], [10.16, 1.93, 7.44], [2.94, 8.3, 0.38], [10.72, 1.83, 2.69], [7.52, 8.22, 3.23], [1.26, 0.88, 0.89], [9.38, 4.41, 3.73], [0.2, 6.93, 3.78], [2.59, 2.36, 3.3], [8.19, 10.08, 8.24], [3.15, 4.39, 4.66], [4.45, 5.65, 6.87]], "O": [[5.81, 6.45, 9.04], [5.66, 7.87, 5.19], [5.97, 8.75, 10.1], [9.72, 10.52, 1.23], [5.03, 3.65, 9.86], [3.05, 6.45, 2.25], [0.02, 6.1, 8.46], [0.17, 3.33, 9.66], [1.96, 10.77, 3.37], [8.55, 3.43, 8.95], [8.22, 3.87, 6.33], [5.21, 2.33, 4.16], [9.43, 2.0, 0.19], [1.27, 8.2, 9.3], [0.61, 3.4, 4.71], [5.16, 6.84, 0.85], [9.93, 5.74, 6.13], [5.79, 10.51, 7.0], [4.37, 8.34, 7.66], [8.14, 8.35, 6.0], [9.63, 10.42, 5.95], [7.59, 6.06, 4.87], [1.49, 6.02, 0.09], [3.18, 7.22, 4.68], [9.5, 1.79, 4.97], [7.53, 6.82, 0.25], [3.23, 6.5, 9.15], [1.88, 1.98, 8.29], [6.11, 10.51, 3.85], [6.17, 4.17, 1.32], [1.1, 8.94, 5.01], [10.24, 8.47, 7.61], [3.35, 4.28, 0.92], [4.1, 10.65, 0.13], [0.89, 4.06, 7.22], [3.47, 2.06, 6.1], [9.57, 6.56, 1.88], [4.79, 2.1, 0.94]], "Si": [[7.25, 7.72, 4.83], [10.19, 2.85, 3.92], [8.79, 5.01, 5.29], [2.27, 7.24, 10.22], [4.29, 9.86, 7.05], [4.83, 3.69, 0.58], [6.89, 0.24, 8.15], [1.48, 1.27, 2.54], [6.1, 7.19, 10.49], [8.98, 9.33, 7.02], [6.37, 9.39, 2.71], [2.01, 10.28, 4.95], [3.24, 5.72, 5.75], [1.37, 7.35, 4.85], [9.59, 3.47, 10.27], [5.63, 10.25, 10.77], [10.43, 0.91, 6.08], [0.52, 2.84, 8.18], [4.42, 6.79, 8.1], [2.5, 1.11, 7.04], [0.38, 5.56, 7.0], [9.16, 6.37, 0.22], [1.81, 3.85, 3.71], [2.23, 5.35, 1.37], [3.9, 7.67, 1.56], [8.56, 2.65, 7.49], [10.54, 5.64, 2.91], [4.33, 8.46, 4.46], [3.76, 2.74, 4.62], [10.68, 7.63, 8.93], [10.47, 1.04, 1.14]]}}, "density": {"method": "The volume that VASP's r²SCAN+rVV10 gave after the learned potential's quench.", "known_error": "It was 4% from the measured density (root mean square) in 45 oxide glasses and dense films.", "g_per_cm3": 2.75}, "thermal_conductivity": {"method": "Calculated by the harmonic theory of Allen and Feldman, in r²SCAN+rVV10 without spin, by our plane-wave PAW DFT code. That relaxed the cell's atoms again at its volume, to 0.003 eV/Å, and found its force constants by perturbation theory, at 500 eV and Γ. They were interpolated to 4×4×4 wavevectors, with the long-ranged forces of the Born charges. A mode's diffusivity sums its couplings to the others by the heat flux, and we gave that sum's delta function a Gaussian's standard deviation of 1.5 meV, which is four spacings of the lower half of the modes. The modes have Bose–Einstein statistics, and the structure is frozen at every temperature. Anharmonicity, the long free paths of sound waves, any electrons' heat and a film's interfaces are left out.", "known_error": "It usually reads low, and it failed its check on films. For about 55 bulk oxide glasses at room temperature, it gave a median 0.8 of the measured value, and 0.65 to 1.1 for eight in ten. About a quarter of those were measured as diffusivities, which we multiplied by our own heat capacities. For 19 oxide and nitride films the median was 0.8 too, but that range was 0.5 to 1.6, and it predicted the changes between one laboratory's films no better than assuming none. In–Zn and In–Ga–Zn oxides read 0.45 to 0.75, and no oxide of Hf or Zr could be checked. Other temperatures are nearly unchecked, and the cold values can be much lower still, as Si₃N₄'s was at 100 K.", "at_300_k_w_per_m_k": 0.975, "along_x_y_and_z_at_300_k_w_per_m_k": [0.884, 1.04, 0.999], "by_temperature_w_per_m_k": {"100 K": 0.45, "150 K": 0.654, "200 K": 0.796, "250 K": 0.899, "300 K": 0.975, "400 K": 1.08, "500 K": 1.14, "600 K": 1.18}}, "dielectric_response": {"method": "Perturbation theory in r²SCAN+rVV10 by our DFT code, on a shifted 2×2×2 mesh, with the ions' part from the harmonic modes at Γ. One soft mode can dominate that part in a cell.", "known_error": "These weren't themselves checked against measurements. In 356 oxide cells both constants were a median 2% above those of a method in VASP, whose static constant erred by about 25% against measured oxides. That one was 1.6 to 1.8 times too high for five of nine films with much La or Zr, and only 0.4 to 0.6 of the four highest measured constants, those of Nb₂O₅, SrTa₂O₆, LaLuO₃ and a bismuth borate.", "electronic_dielectric_constant": 3.01, "static_dielectric_constant": 8.18, "mean_born_charges_e": {"Ca": 2.38, "N": -2.17, "O": -1.89, "Si": 3.17}}, "run_times": ["r²SCAN+rVV10 relaxation, perturbation theory with a field and Allen–Feldman sums in our DFT code (100 atoms): 386 s on 16 vCPUs (AMD EPYC)."]}